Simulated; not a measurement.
{"formula": "Ag3MnBr6Cl2", "space_group": "C2/m", "property": "relaxed structure and formation energy", "method": {"name": "r²SCAN+U+rVV10 (U = 1.7 eV on Mn)", "program": "dft", "known_error": "On oxides and halides with a U in our tests, it missed measured formation enthalpies by 0.03 eV per atom and volumes by 2% on average. Its competing phases and elements may have used any of our builds. Put on one zero, their energies agreed within 0.13 meV per atom in nine of ten, but about one magnetic run in fifty ended in another state."}, "notes": ["A learned potential took the relaxation's first steps, and DFT finished it. No distortion of lower symmetry was looked for, except any that an order of spins or orbitals brings, so the crystal may be unstable against one.", "The hull is built from a list of measured and predicted phases of these elements, in the same method. Most of those were relaxed by a learned potential and then loosely by DFT, which in a few left the potential's cell as it was.", "The energies of the metals with a U, and of O₂, F₂ and Cl₂, each have a shift that is fitted to measured formation enthalpies.", "The states at the Fermi level are averaged over about 0.1 eV.", "A label such as Ag1 counts that element's sites, in the structure's order.", "The formation energy is relative to fcc Ag, Mn's fitted energy, solid Br₂ and Cl₂'s fitted energy.", "Our list of phases has no other structure of this formula, so none was compared.", "r²SCAN+U+rVV10 can choose the wrong magnetic order, or give one to a crystal that really has none."], "caution": "Some of these results are doubtful; see the notes after them.", "values": {"formation_energy_eV_per_atom": -0.562, "energy_above_hull_meV_per_atom": 79, "band_gap_eV": 0.0, "states_at_fermi_level_per_eV_per_atom": 0.59, "unenhanced_sommerfeld_coefficient_mJ_per_K2_per_mol_of_atoms": 1.4, "density_g_per_cm3": 5.02, "volume_Å3_per_atom": 25.59, "magnetic_order": "antiferromagnetic", "kind_of_order_is_decided_in_this_method": true, "net_moment_μB_per_formula_unit": 0.0, "dimensions_of_bonding": 3, "is_polar": false, "nearest_neighbours_Å": {"Ag–Cl": 2.41, "Ag–Br": 2.62, "Mn–Br": 2.64}, "neighbours": {"Ag1": "2 Cl at 2.41 Å (180° apart) and 4 Br at 2.81 Å [AgCl₂Br₄ octahedron]", "Ag2": "4 Br (2 at 2.62 and 2 at 2.67 Å) and 2 Cl at 2.78 Å [AgBr₄Cl₂ octahedron]", "Mn": "6 Br (2 at 2.64 and 4 at 2.68 Å) [MnBr₆ octahedron]", "Br1": "1 Mn at 2.64 Å and 2 Ag at 2.67 Å", "Br2": "2 Ag at 2.62 and 2.81 Å and 1 Mn at 2.68 Å", "Cl": "3 Ag (1 at 2.41 and 2 at 2.78 Å)"}, "shortest_distances_of_other_pairs_Å": {"Ag–Mn": 3.79, "Ag–Ag": 3.93}, "lowest_mixture_of_other_formulas": [{"formula": "Ag3Br4", "space_group": "C2/m", "share_of_atoms": 0.583, "formation_energy_eV_per_atom": -0.397, "structure_is_by_analogy": true}, {"formula": "MnCl2", "space_group": "R-3m", "share_of_atoms": 0.25, "formation_energy_eV_per_atom": -1.635, "structure_is_from": "the Materials Project"}, {"formula": "Br2", "share_of_atoms": 0.167}], "energy_above_that_mixture_meV_per_atom": 79}, "structure": {"cell": {"a": 12.984, "b": 7.862, "c": 6.023, "beta": 92.52}, "sites": [["Ag", "2a", 0, 0, 0], ["Ag", "4f", 0.25, 0.25, 0.5], ["Mn", "2d", 0, 0.5, 0.5], ["Br", "4i", 0.3362, 0, 0.7435], ["Br", "8j", 0.0912, 0.2589, 0.7534], ["Cl", "4i", 0.1541, 0, 0.2394]], "relaxed_in": "r²SCAN+U+rVV10 (U = 1.7 eV on Mn)", "before_relaxation": {"source": "a calculated one from the Alexandria database", "space_group": "C2/m", "cell": {"a": 13.752, "b": 7.777, "c": 6.265, "beta": 100.26}, "sites": [["Ag", "2a", 0, 0, 0], ["Ag", "4f", 0.25, 0.25, 0.5], ["Mn", "2d", 0, 0.5, 0.5], ["Br", "4i", 0.3779, 0, 0.7385], ["Br", "8j", 0.0923, 0.2718, 0.729], ["Cl", "4i", 0.1612, 0, 0.2392]]}}, "notes_on_the_results": {"notes": ["The crystal's relaxation moved far from the starting structure.", "Through its 4 Br and 2 Cl, Ag1 shares corners with 8 Ag (Ag–Cl/Br–Ag 130 to 133°) and 4 Mn. Through its 4 Br and 2 Cl, Ag2 shares edges with 2 Ag and 2 Mn, and corners with 4 Ag (Ag–Cl/Br–Ag 130 to 133°). Through its 6 Br, Mn shares edges with 4 Ag, and corners with 4 Ag.", "Occupations of the d shells' natural orbitals, out of 1 for each spin, with U = 1.7 eV on Mn: Mn, majority 1.00 × 3, 0.99, 0.97 and minority 0.11 × 2, 0.03, 0.02 × 2.", "The electrons with a U may settle in several states, and this is the lowest that a search found in this cell.", "The crystal comes out as a metal with its U, which suits insulators: a U favours moments, and an order of charges or orbitals that would open a gap can be missed."]}, "run_times": {"relaxation_and_ground_state": ["The learned potential PET-OMat, first guess at the structure, which DFT may not use (12 atoms): 11 s on 4 vCPUs (AMD EPYC).", "r²SCAN+U+rVV10 single point, 6 runs (12 atoms, 30 k-points, spin-polarised): 26 to 35 s each on 4 vCPUs (Intel Xeon), summing to 3.0 min.", "r²SCAN+U+rVV10 single point, 22 runs (spin-polarised): from 10 s (24 atoms, 12 k-points, light settings) to 2.6 min (24 atoms, 150 k-points) on 16 vCPUs, summing to 16 min.", "r²SCAN+U+rVV10 search for the lowest filling of the orbitals, 2 runs (spin-polarised, light settings): 83 s (24 atoms, 4 k-points) and 3.2 min (12 atoms, 9 k-points) on 4 vCPUs (Intel Xeon).", "r²SCAN+U+rVV10 relaxation, 2 runs (12 atoms, 120 k-points, spin-polarised): 30 s (3 steps) and 78 s (12 steps) on 16 vCPUs (Intel Xeon).", "r²SCAN+U+rVV10 single point with band energies (24 atoms, 150 k-points, bands at 144 k-points, spin-polarised): 5.2 min on 16 vCPUs (Intel Xeon).", "Together these used 6.6 vCPU-hours."]}}